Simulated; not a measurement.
{"formula": "AgPdF6", "space_group": "Cc", "property": "Bader charges", "method": {"name": "r²SCAN, with Bader's analysis of the density", "program": "our DFT code", "known_error": "In our tests on over 100 crystals, our DFT code's and VASP's mean charges of an element differed by 0.01 e in the median, and by about 0.3 e at most, in perchlorates, where our DFT code's match a calculation with all the electrons."}, "notes": ["A Bader charge is not an oxidation state: in a salt it's usually smaller, and in an alloy it also counts how the atoms share the space.", "Our own script averages the atoms' charges, and gives any maximum of the density on a bond between two like atoms of a non-metal or metalloid to those atoms.", "The remaining notes are on the crystal's structure and ground state.", "r²SCAN can choose the wrong magnetic order, or give one to a crystal that really has none."], "caution": "The crystal's structure or ground state is in some doubt; see the notes after the results.", "values": {"mean_charges_e": {"Ag": 1.36, "Pd": 1.9, "F": -0.54}, "mean_basin_volumes_Å3": {"Ag": 14.8, "Pd": 10.4, "F": 13.3}}, "structure": {"cell": {"a": 4.99, "b": 8.648, "c": 9.748, "beta": 91.53}, "sites": [["Ag", "4a", 0, 0.1644, 0], ["Pd", "4a", 0.0135, 0.4749, 0.7493], ["F", "4a", 0.1587, 0.3635, 0.3655], ["F", "4a", 0.1859, 0.3195, 0.8665], ["F", "4a", 0.2114, 0.0308, 0.3622], ["F", "4a", 0.3293, 0.49, 0.6359], ["F", "4a", 0.3522, 0.1274, 0.6348], ["F", "4a", 0.362, 0.1817, 0.1306]], "relaxed_in": "r²SCAN", "starting_structure": "a calculated one from the Alexandria database"}, "ground_state": {"method": "r²SCAN", "program": "our DFT code", "energy_above_hull_meV_per_atom": 0, "magnetic_order": "ferromagnetic"}, "notes_on_the_results": {"notes": ["The remaining notes are on the crystal's structure and ground state.", "The crystal's relaxation began in space group P-31c with 16 atoms in the primitive cell, and didn't keep that symmetry.", "Without a U, the gap in r²SCAN of a compound with moments on an open d shell can be several times too narrow."]}, "run_times": {"this_property": ["Our DFT code, r²SCAN single point with Bader charges (32 atoms, 96 k-points, spin-polarised): 1.8 min on 16 vCPUs (AMD EPYC)."]}}